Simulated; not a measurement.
{"formula": "Ca3TeS2", "space_group": "P-3m1", "property": "band gap", "method": {"name": "HSE06, without phonons or spin–orbit coupling, but for the values that name the coupling", "program": "dft", "known_error": "In our tests on 150 semiconductors to which it gave 1 to 4 eV, HSE06 missed the measured gap by 0.3 eV on average, and was up to about 1 eV too narrow in ionic ones."}, "notes": ["The change that spin–orbit coupling makes to the gap is from HSE06 made self-consistent with it.", "In our tests on 16 gaps under 4 eV, HSE06 with the coupling was 0.2 eV narrower than measured on average, and it can be 1 eV narrower in an ionic crystal."], "structure": {"cell": {"a": 4.16, "c": 10.266}, "sites": [["Ca", "1a", 0, 0, 0], ["Ca", "2d", "1/3", "2/3", 0.3102], ["Te", "1b", 0, 0, 0.5], ["S", "2d", "1/3", "2/3", 0.8445]], "relaxed_in": "r²SCAN+rVV10", "starting_structure": "a calculated one from the Open Quantum Materials Database"}, "values": {"band_gap_eV": 2.0, "gap_type": "indirect", "valence_top_at": "Γ", "conduction_bottom_at": "M", "least_direct_gap_eV": 2.94, "least_direct_gap_at": "M", "band_gap_with_spin_orbit_eV": 1.73, "least_direct_gap_with_spin_orbit_eV": 2.89}, "ground_state": {"method": "r²SCAN+rVV10", "program": "dft", "energy_above_hull_meV_per_atom": 46, "band_gap_eV": 1.54, "band_gap_with_spin_orbit_eV": 1.3, "magnetic_order": "none"}, "run_times": {"this_property": ["HSE06 single point, 2 runs (6 atoms): 7 s (36 k-points) and 9 s (72 k-points) on 16 vCPUs (AMD EPYC).", "HSE06+SOC single point (6 atoms, 36 k-points): 23 s on 16 vCPUs (AMD EPYC).", "Together these used 10 vCPU-minutes."]}}